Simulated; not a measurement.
{"formula": "K2MgSiTe4", "space_group": "I-42m", "property": "refractive index and optical absorption", "method": {"name": "r²SCAN+rVV10 by independent particles, moved to HSE06's gap, without excitons, local fields, phonons or spin–orbit coupling", "program": "dft", "known_error": "In our tests on 54 crystals with direct gaps over 1.2 eV, it missed the refractive index measured below the gap by 3% on average, while Abbe numbers were about a quarter too high, and absorption near the edge was often only half the measured."}, "notes": ["If p, d or f levels of Te form a band edge, spin–orbit coupling mixes them, which can brighten a weak or forbidden transition, though not one that parity forbids.", "The onsets share the error of HSE06's gap. In our tests on 150 semiconductors to which it gave 1 to 4 eV, HSE06 missed the measured gap by 0.3 eV on average, and was up to about 1 eV too narrow in ionic ones.", "Coordinates of k are in the reciprocal axes of the conventional cell.", "The remaining notes are on the crystal's structure and ground state.", "The gap in r²SCAN+rVV10 is typically 20 to 30% too narrow, by our tests.", "With spin–orbit coupling a gap in r²SCAN+rVV10 is usually too narrow, so it needn't be nearer the real one than the gap without."], "values": {"refractive_index_at_long_wavelengths": 2.44, "electronic_permittivity": 5.94, "refractive_index_at_589_nm": 2.64, "refractive_index_at_589_nm_by_polarisation": {"across c": 2.56, "along c": 2.79}, "birefringence_at_long_wavelengths": 0.173, "birefringence_at_589_nm": 0.225, "abbe_number": null, "onset_of_direct_absorption_at_1_per_μm_eV": 2.77, "onset_above_band_gap_eV": 0.8, "onset_of_direct_absorption_at_10_per_μm_eV": 3.18, "direct_absorption_at_589_nm_per_μm": 0, "efficiency_of_an_ideal_solar_cell_0.5_μm_thick_by_direct_absorption_percent": 7.2}, "structure": {"cell": {"a": 8.534, "c": 7.084}, "sites": [["K", "4c", 0, 0.5, 0], ["Mg", "2a", 0, 0, 0], ["Si", "2b", 0, 0, 0.5], ["Te", "8i", 0.1661, 0.1661, 0.2793]], "relaxed_in": "r²SCAN+rVV10", "starting_structure": "a calculated one from the Alexandria database"}, "ground_state": {"method": "r²SCAN+rVV10", "program": "dft", "energy_above_hull_meV_per_atom": 0, "magnetic_order": "none"}, "notes_on_the_results": {"notes": ["Every transition is moved up by 0.42 eV, which makes the least direct gap 1.97 eV, as in HSE06. That is also its band gap.", "The transition across r²SCAN+rVV10's least direct gap, at the zone-boundary point k = (1, 0, 0), is forbidden or nearly so: its Kane energy 2|p|²/m is under 0.01 eV. The first transition at that point whose mean Kane energy is 1 eV or more lies 2.38 eV higher.", "Direct absorption that is under 1 per μm, but can still matter in a thick piece, begins at the least direct gap of 1.97 eV.", "The polarisations' onsets lie close together: their spread, from where one reaches 1 per μm to where all do, is 0.06 eV.", "Up to 9 eV, the mean ε₂, smoothed by 0.1 eV, has peaks of 6.1 at 3.7 eV and 11 at 5.4 eV.", "The mean index rises by 0.2021 from 656 to 486 nm, for an Abbe number of 8.1, which doesn't count, since the crystal absorbs at or near those wavelengths.", "Sunlight (AM1.5G) offers 15.4 mA/cm² above the band gap of 1.97 eV, of which a film 500 nm thick on a mirror, with no reflection at its front, absorbs 4.8. With only the radiative loss of a perfect absorber with that gap, a film's efficiency would be 7.2%.", "Spin–orbit coupling, which is left out, narrows the band gap by 0.16 eV, but hardly changes the least direct one."]}, "run_times": {"this_property": ["HSE06 single point with band energies (8 atoms, 32 k-points, bands at 1 k-point): 12 s on 16 vCPUs (AMD EPYC).", "r²SCAN+rVV10 single point with independent-particle optics (8 atoms, 4×4×4 k-mesh, 94 bands, k·p interpolation between the k-points): 53 s on 4 vCPUs (Intel Xeon).", "r²SCAN+rVV10 single point with independent-particle optics (8 atoms, 4×4×4 k-mesh, 1 k-point for the optics, 17 empty bands): 24 s on 4 vCPUs (Intel Xeon).", "Together these used 8.3 vCPU-minutes."]}}